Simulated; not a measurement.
{"formula": "Y3Cu3Sb4", "space_group": "I-43d", "property": "surface energy and band edges", "of": {"face": "(2 1 1)", "terminations": ["Sb, with Y at 0.49 Å beneath it as cut", "Cu, with Sb at 0.12 Å beneath it as cut"]}, "method": {"name": "r²SCAN on a slab, with HSE06 for the band edges that are marked so", "program": "dft", "known_error": "In our tests on ten faces, ionisation energies were on average 0.4 eV off in HSE06 and 0.8 in r²SCAN, and up to 1.1 and 1.7 too low (MgO), and seven faces' affinities 0.3 and 0.4 eV off on average, and up to 0.9 and 1.2; the surface energy is untested."}, "notes": ["The band edges given are the crystal's own.", "The surface stress is rough: in our test on one face of a metal, it went from 0.8 to 1.9 N/m with the mesh and the thickness.", "The cut breaks 17.8 Y–Sb (3.26 to 3.37 Å) and 7.1 Cu–Sb (2.65 Å) bonds per nm², besides 7.1 Y–Cu (2.93 Å) contacts, for the two new faces together.", "The slab's two sides differ, so its energy and stress are their means, and any pair of numbers is in the order of the terminations.", "The slab is bare and stoichiometric. A learned potential (PET-OMat) chose its cut and starting positions, from which r²SCAN relaxed it, with its middle held. A reconstruction may have been missed.", "The values leave out spin–orbit coupling."], "caution": "Some of these results are doubtful; see the notes after them.", "values": {"mean_surface_energy_J_per_m2": 1.13, "ionisation_energy_eV": [4.14, 5.11], "electron_affinity_eV": [3.7, 4.66], "ionisation_energy_hse06_eV": [4.25, 5.28], "electron_affinity_hse06_eV": [3.62, 4.65], "work_function_eV": [3.83, 4.8], "mean_tensile_surface_stress_averaged_over_directions_N_per_m": 1.1, "outer_atoms_move_out_from_slab_middle_A": [{"Sb": -0.01}, {"Cu": -0.24}]}, "structure": {"cell": {"a": 9.569}, "sites": [["Y", "12a", 0.375, 0, 0.25], ["Cu", "12b", 0.875, 0, 0.25], ["Sb", "16c", 0.0782, 0.0782, 0.0782]], "relaxed_in": "r²SCAN", "starting_structure": "a calculated one from the Materials Project", "slab": {"atoms": 100, "thickness_A": 19.5, "surface_cell": {"a": 8.29, "b": 13.53, "gamma": 90.0}}}, "ground_state": {"method": "r²SCAN", "program": "dft", "energy_above_hull_meV_per_atom": 8, "magnetic_order": "none"}, "notes_on_the_results": {"notes": ["The slab has no gap, because its faces have states of their own or charge passes between them. Moments or a larger reconstruction could open a gap and lower the energy.", "HSE06 was run on a mesh that is coarse for a slab with no gap, so its band edges are less sure.", "Another cut of this face, which the learned potential puts about as low or lower, wasn't calculated to the end or failed a check.", "The remaining notes are on the crystal's structure and ground state.", "In r²SCAN, a gap as narrow as this crystal's is often half the real one, or less."]}, "run_times": {"this_property": ["The learned potential PET-OMat, first guess at the structure, which DFT may not use (20 atoms): 7 s on 4 vCPUs (AMD EPYC).", "The learned potential PET-OMat, screening and relaxations of candidate slabs, 3 runs (at most 128 atoms): from 83 s (1 face) to 4.0 min (7 faces) on 16 vCPUs, summing to 6.9 min.", "r²SCAN single point, 26 runs: from 26 s (60 atoms, 9 k-points, cell with vacuum) to 9.5 min (200 atoms, 6 k-points, cell with vacuum) on 16 vCPUs, summing to 87 min.", "r²SCAN single point, 4 runs: from 46 s (40 atoms, 4 k-points, cell with vacuum) to 72 s (20 atoms, 80 k-points) on 4 vCPUs, summing to 3.9 min.", "r²SCAN single point (200 atoms, 18 k-points, cell with vacuum): 11 min on 32 vCPUs (Intel Xeon).", "r²SCAN relaxation in a fixed cell, 9 runs (cell with vacuum): from 47 s (40 atoms, 9 k-points, 5 steps) to 6.5 min (120 atoms, 6 k-points, 7 steps) on 16 vCPUs (Intel Xeon), summing to 31 min.", "r²SCAN relaxation in a fixed cell (200 atoms, 6 k-points, cell with vacuum, 6 steps): 8.9 min on 32 vCPUs (Intel Xeon).", "HSE06 single point with band energies (20 atoms, 32 k-points, bands at 1 k-point): 91 s on 16 vCPUs (AMD EPYC).", "r²SCAN single point with band energies, 2 runs (20 atoms, bands at 1 k-point): 19 s (32 k-points) and 31 s (4×4×4 k-mesh) on 4 vCPUs (Intel Xeon).", "r²SCAN single point with band energies, 2 runs (cell with vacuum): 2.6 min (60 atoms, 16 k-points, bands at 20 k-points) and 5.8 min (100 atoms, 9 k-points, bands at 12 k-points) on 16 vCPUs (Intel Xeon).", "r²SCAN single point with band energies (200 atoms, 6 k-points, bands at 10 k-points, cell with vacuum): 18 min on 32 vCPUs (Intel Xeon).", "HSE06 single point, 3 runs (cell with vacuum): from 65 s (40 atoms, 4 k-points) to 12 min (60 atoms, 6 k-points) on 16 vCPUs, summing to 17 min.", "Together these used 61 vCPU-hours.", "These runs were for 8 cuts of its faces together."]}}